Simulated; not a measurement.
{"formula": "BaPrNpO6", "space_group": "P-31c", "property": "relaxed structure and formation energy", "method": {"name": "r²SCAN", "program": "Our DFT code, and our DFT code for spin–orbit coupling", "known_error": "On compounds of Pa to Cm in our tests, with or without rVV10, it missed over 50 measured formation enthalpies by 0.07 to 0.08 eV per atom and 147 volumes by 2.2% on average."}, "notes": ["A learned potential took the relaxation's first steps, and DFT finished it. No distortion of lower symmetry was looked for, except any that an order of spins or orbitals brings, so the crystal may be unstable against one.", "The values with spin–orbit coupling rest on a further run, with no atom moved. All the others leave it out. With Pa to Cm we haven't tested the coupling's effect on the formation energy against measurement, and it can differ much between functionals and between programs.", "The hull is built from a list of measured and predicted phases of these elements, in the same method. Most of those were relaxed by a learned potential and then loosely by DFT, which in a few left the potential's cell as it was.", "The formation energy is relative to bcc Ba, double hcp Pr, α-Np and O₂ molecules.", "Our list of phases has no other structure of this formula, so none was compared.", "Pr is calculated as trivalent, with its 4f electrons held in the core, so their moment and levels are left out. Its PAW file is pslibrary's, regenerated with an added f projector that was set by agreement with VASP.", "Neptunium has no stable isotope, so this crystal is radioactive.", "With spin–orbit coupling a gap in r²SCAN is usually too narrow, so it needn't be nearer the real one than the gap without."], "structure": {"cell": {"a": 6.068, "c": 10.366}, "sites": [["Ba", "2b", 0, 0, 0], ["Pr", "2c", "1/3", "2/3", 0.25], ["Np", "2d", "2/3", "1/3", 0.25], ["O", "12i", 0.0452, 0.3962, 0.645]], "relaxed_in": "r²SCAN", "before_relaxation": {"source": "a calculated one from the Alexandria database", "space_group": "P-31c", "cell": {"a": 6.082, "c": 10.652}, "sites": [["Ba", "2b", 0, 0, 0], ["Pr", "2c", "1/3", "2/3", 0.25], ["Np", "2d", "2/3", "1/3", 0.25], ["O", "12i", 0.0434, 0.3957, 0.6467]]}}, "values": {"formation_energy_eV_per_atom": -3.093, "energy_above_hull_meV_per_atom": 106, "band_gap_eV": 1.5, "gap_is_direct": false, "least_direct_gap_eV": 1.51, "density_g_per_cm3": 6.14, "volume_Å3_per_atom": 18.36, "magnetic_order_without_4f_moments": "none", "formation_energy_with_spin_orbit_eV_per_atom": -3.139, "band_gap_with_spin_orbit_eV": 1.18, "least_direct_gap_with_spin_orbit_eV": 1.2, "dimensions_of_bonding": 3, "is_polar": false, "nearest_neighbours_Å": {"Np–O": 2.02, "Pr–O": 2.39, "Ba–O": 2.73}, "neighbours": {"Ba": "6 O at 2.73 Å [BaO₆ octahedron]", "Pr": "6 O at 2.39 Å", "Np": "6 O at 2.02 Å [NpO₆ octahedron, angles 83 to 94°]", "O": "1 Np at 2.02 Å, 1 Pr at 2.39 Å and 1 Ba at 2.73 Å"}, "shortest_distances_of_other_pairs_Å": {"Pr–Np": 3.5}, "lowest_mixture_of_other_formulas": [{"formula": "BaNpO4", "space_group": "Pbcm", "share_of_atoms": 0.444, "formation_energy_eV_per_atom": -3.286, "structure_is_from": "the Materials Project"}, {"formula": "Pr6NpO12", "space_group": "R-3", "share_of_atoms": 0.352, "formation_energy_eV_per_atom": -3.566, "structure_is_from": "Alexandria"}, {"formula": "Ba2NpO5", "space_group": "C2/c", "share_of_atoms": 0.148, "formation_energy_eV_per_atom": -3.254, "structure_is_from": "Alexandria"}, {"formula": "O2", "space_group": "C2/m", "share_of_atoms": 0.056, "formation_energy_eV_per_atom": -0.028, "structure_is_from": "the Materials Project"}], "energy_above_that_mixture_meV_per_atom": 106}, "notes_on_the_results": {"notes": ["Through its 6 O, Ba shares corners with 6 Pr and 6 Np. Through its 6 O, Pr shares edges with 3 Np, and corners with 6 Ba. Through its 6 O, Np shares edges with 3 Pr, and corners with 6 Ba.", "Formation energies here have false steps from one lanthanide to the next. In our tests against measurement, and relative to La₂O₃, the sesquioxides in plain r²SCAN are bound too weakly by 0.4 eV for each Pr, 0.25 for Nd and 0.1 for Sm, and too strongly for Tb to Tm. The steps are smaller in alloys. The energy above the hull mostly cancels these steps. These calculations overstate the lanthanides' contraction. In our r²SCAN tests against measured cells, insulators' volumes were typically 2% too large with Pr or Nd and 1 to 2% too small with Dy to Tm, against 0.5% too large with Y, La or Lu. Pr's filled 4f level can really lie above the anions' bands, and narrow the gap greatly. Pr₂O₃'s measured optical gap is 3.9 eV (quoted by Boust et al., arXiv:2110.00400), while in our test HSE06 gave 5.3 with Pr's 4f shell frozen. Pr is really tetravalent in oxides such as PrO₂, but is held trivalent here. By this crystal's formula, its anions need more than three electrons from each Pr, so it may really hold Pr⁴⁺, with another gap, a smaller volume and a lower energy.", "No moments survive from a start with parallel spins.", "The band gap is indirect, from M to Γ. The least direct gap lies at M.", "The earlier builds can't add it with PAW files that hold 4f electrons in the core. The two runs' gaps are 1.21 eV with the coupling and 1.52 eV without it, and the gap that is given adds that change to the ground state's own."]}, "run_times": {"relaxation_and_ground_state": ["The learned potential PET-OMat, first guess at the structure, which DFT may not use (18 atoms): 8 s on 4 vCPUs (AMD EPYC).", "Our DFT code, r²SCAN single point, 2 runs (18 atoms): 31 s (144 k-points) and 71 s (48 k-points, spin-polarised) on 4 vCPUs (Intel Xeon).", "Our DFT code, r²SCAN single point (18 atoms, 48 k-points, spin-polarised): 18 s on 16 vCPUs (AMD EPYC).", "Our DFT code, r²SCAN relaxation (18 atoms, 48 k-points, 6 steps): 21 s on 16 vCPUs (Intel Xeon).", "Our DFT code, r²SCAN single point with band energies (18 atoms, 48 k-points, bands at 38 k-points): 9 s on 16 vCPUs (Intel Xeon).", "Our DFT code, r²SCAN single point with band energies, 2 runs (18 atoms, 48 k-points): 44 s (bands at 23 k-points) and 49 s (bands at 22 k-points) on 4 vCPUs (Intel Xeon).", "Our DFT code, r²SCAN single point with band energies (18 atoms, 32 k-points, bands at 9 k-points): 35 s on 4 vCPUs (Intel Xeon).", "Our DFT code, r²SCAN+SOC single point with band energies (18 atoms, 32 k-points, bands at 9 k-points, with a search for the band edges over many further k-points): 52 s on 4 vCPUs (AMD EPYC).", "Together these used 32 vCPU-minutes."]}}